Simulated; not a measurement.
{"formula": "Mg2PdGa3", "space_group": "P6_3/mmc", "property": "orbital make-up of the electronic states", "method": {"name": "r²SCAN, with Löwdin's projections of the states", "program": "our DFT code", "known_error": "In our tests on 61 crystals, our DFT code and VASP agreed within 0.05 eV on a centre and 1 point on a share nine times in ten, but another choice of orbitals often changes a share by 10 to 60% of itself, and typically moves a centre by 0.1 eV, or by 0.3 for an early metal's d and 0.7 for a metal's p."}, "notes": ["Our DFT code projects the states on free atoms' orbitals, made orthogonal by Löwdin's method, and our own script averages over energy, so counts and shares are approximate.", "A shell's centre is the mean energy of the middle 80% of its filled states, over all its element's atoms, and its marks are the means around their 10% and 90% points. Its count includes its share of the bonds, so a formally empty shell has one too.", "Energies are from the Fermi level, and states are counted down to −12 eV, or −17 for Ga 4s and Ga 4p. A shell may have gaps between its marks, so its centre is a mean and needn't be a level. Weight in a distant band can pull a mark far out, and the centre too.", "Densities of states are of both spins, and are converged to about 5%, except beside narrow peaks and in dips. Those at the Fermi level are averaged over about 0.1 eV, so beside a steep edge they take in its tail.", "The rest of the states lies in shells that aren't named, such as most elements' outer s, or in no orbital, as between the atoms. Most metals' empty p shells aren't projected on, so their neighbours' counts and shares take in part of that weight."], "structure": {"cell": {"a": 5.233, "c": 8.495}, "sites": [["Mg", "4f", "1/3", "2/3", 0.0596], ["Pd", "2a", 0, 0, 0], ["Ga", "6h", 0.8307, 0.6614, 0.25]], "relaxed_in": "r²SCAN", "starting_structure": "a calculated one from the Alexandria database"}, "values": {"filled_shells": {"Pd 4d": {"electrons_per_atom": 9.3, "centre_eV": -3.97, "lower_mark_eV": -5.4, "upper_mark_eV": -2.6}, "Ga 4s": {"electrons_per_atom": 1.1, "centre_eV": -7.0, "lower_mark_eV": -10.5, "upper_mark_eV": -1.7}, "Ga 4p": {"electrons_per_atom": 2.7, "centre_eV": -3.91, "lower_mark_eV": -8.5, "upper_mark_eV": -0.8}}, "states_at_the_fermi_level_per_eV_per_atom": 0.23, "mean_states_per_eV_per_atom_in_ranges_from_the_fermi_level": {"−1.5 to 0 eV": 0.31, "−0.3 to 0 eV": 0.24, "0 to 0.3 eV": 0.22, "0 to 1.5 eV": 0.29}, "shares_at_the_fermi_level_percent": {"Ga 4p": 55, "Ga 4s": 15, "Pd 4d": 9, "the rest": 21}, "states_at_the_fermi_level_per_eV_per_atom_of_its_element": {"Pd 4d": 0.12, "Ga 4s": 0.067, "Ga 4p": 0.25}}, "ground_state": {"method": "r²SCAN", "program": "our DFT code", "energy_above_hull_meV_per_atom": 0, "magnetic_order": "none"}, "notes_on_the_results": {"notes": ["Within 1.5 eV of the Fermi level the density of states, per eV and atom and averaged over about 0.1 eV, is highest (0.41) at −0.90 eV. Within 1.5 eV of the Fermi level it is lowest (0.19) at +0.35 eV."]}, "run_times": {"this_property": ["Our DFT code, r²SCAN single point with density of states (12 atoms, 320 k-points, 1,800-point k-mesh for the density of states): 16 s on 16 vCPUs (AMD EPYC)."]}}